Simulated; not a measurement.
{"material": "amorphous SiO₂/largely crystalline HfO₂ with an oxide layer of 50% Sn and 50% W, at 10.9×10¹⁴ cations/cm²", "family": "thinner and thicker dipole layers between amorphous silica and largely crystalline hafnia", "design": {"dopant": "W", "codopant": "Sn", "share": 50, "cations": 12}, "added_cations_1e14_per_cm2": {"Sn": 5.44, "W": 5.44}, "method": "Learned potentials made this structure. NEP89 quenched the two films, and PET-MAD relaxed them, and then, with every mass set to 25 u, melted the middle of the stack at 5000 K, held it at 3200 K for 4.5 ps, cooled it to 1400 K in 9 ps and then to 100 K, and relaxed it. r²SCAN at 500 eV (PAW, Γ point, dipole correction) then relaxed it for up to 12 steps, towards 0.12 eV/Å. Atoms tagged 0 stayed where the potentials put them, and those tagged 2 moved as one body. The undoped stacks' and crystalline oxides' values were calculated beforehand in the DFT code, with the same PAW files. A threshold shift is the vacuum step of a blank, which is the same stack with a layer of HfO₂, less this stack's. The blank's layer has as many cations as this one. What HSE06 adds to the blank is taken from a blank with eight. No cell was tested for whether bonds still join the silica to the hafnia.", "check_against_measurements": "At this dose the method failed its check. With La, Al and Y, mean shifts from the blank were 0.37 V off, where predicting no shift gives 0.29, though the three came out in the measured order. From the stack with no layer, which wasn't the check's zero, they were 0.20 V off. The measured values were interpolated or scaled from other doses, and the other elements and quantities are unchecked at this one. No measured shift was compared for Sn. No measured shift was compared for W.", "limits": "There is no silicon channel, gate metal or fixed charge, and the layer was put at the interface by hand. The potentials have no explicit long-range electrostatics. PET-MAD's energies favour large dipoles more than r²SCAN's do, so it probably exaggerates differences between layers. The slab's free faces can set its gap. The melt's height is fixed by an assumed volume for each oxide, which the added thickness mostly repeats.", "note": "This is one small glass. Its step scatters from glass to glass by 0.6 to 1.2 V, depending on the layer, so only the mean of many is a prediction. A state's shares are as the DFT code divides it among the atoms, and another division would give other shares.", "zero_of_the_shifts": "The blank only adds HfO₂ to HfO₂, which should shift nothing, yet its vacuum step lies 0.41 ± 0.05 V from that of the stack with no layer, for an unknown cause. So the zero of these shifts is unsure by about that much, and those from the blank were mostly more negative than the measured ones.", "threshold_shift_of_all_cells_V": {"mean": -0.424, "standard_error": 0.084, "cells": 115, "mean_from_the_stack_with_no_layer": -0.031}, "left_out_of_the_mean_because": "the gap was under 0.2 eV", "r2SCAN": {"vacuum_step_hafnia_less_silica_eV": -1.329, "slab_gap_eV": 0.125, "highest_filled_state_shares": {"O": 0.97, "Si": 0.0, "Hf": 0.0, "Sn": 0.03, "W": 0.01}, "lowest_empty_state_shares": {"O": 0.8, "Si": 0.01, "Hf": 0.0, "Sn": 0.18, "W": 0.01}, "threshold_shift_V": -0.029, "largest_force_left_eV_per_angstrom": 0.118, "dopants": {"Sn": {"effective_coordination_number": 4.71, "oxygen_bond_angstrom": 2.079, "share_of_its_oxygens_on_Si": 0.15, "share_of_its_oxygens_on_Hf": 0.52}, "W": {"effective_coordination_number": 4.22, "oxygen_bond_angstrom": 1.81, "share_of_its_oxygens_on_Si": 0.12, "share_of_its_oxygens_on_Hf": 0.42}}, "Si_O_Si_bridges": 44, "oxygens_on_one_Si": 8, "O_O_bonds": 1}, "structure_from_the_learned_potentials": {"cell_angstrom": [10.5, 10.5, 32.0], "elements": "O Si O Si O O O Si Si Si Si O O O O O O O Si O O O O O O O O Si Si O O O Si Si Si Si O O O O O Si O Si Si O O Si O O O Si Si Si O O Si O O O O O O O O O O Si Si O O Si O O O O Hf O Hf O Hf O O O O O O O Hf O O O O Hf O Hf Hf Hf Hf Hf O O O O O O O O Hf Hf O O O O O O O O Hf Hf O O Hf O Hf O O Hf O Hf O Hf O O Hf O Hf O Hf Hf O Hf O O Sn O O O O O O Sn Sn O O O O O O O O O W O O Sn Sn O O O Sn W O O O W O O O W O W W O O O", "tags": "111000110111011110001100110111010010110011110001111000000001000001000001122112111111121221121221221122221211112111222112122222222112112122121122111111111111111111111111111111111111111111", "positions_angstrom": [[10.111, 4.19, 12.426], [4.264, 1.124, 13.657], [6.23, 2.407, 10.02], [8.991, 2.382, 6.507], [5.299, 9.043, 7.406], [9.316, 6.219, 5.421], [1.981, 3.308, 12.659], [0.76, 3.883, 13.599], [4.609, 7.704, 7.989], [2.774, 3.314, 11.285], [5.622, 2.853, 11.468], [1.894, 10.265, 10.478], [9.418, 9.768, 7.769], [0.318, 0.818, 12.323], [7.067, 5.338, 9.837], [2.959, 0.36, 13.015], [4.191, 5.442, 9.578], [3.86, 3.095, 8.294], [1.38, 1.75, 6.866], [6.755, 5.609, 5.414], [4.303, 3.821, 11.493], [4.601, 7.859, 9.627], [10.026, 8.776, 5.42], [5.055, 3.831, 6.155], [6.753, 3.874, 12.046], [8.594, 1.223, 10.251], [8.08, 2.36, 7.861], [4.381, 6.623, 10.653], [9.743, 5.476, 11.561], [8.249, 6.037, 12.044], [10.437, 7.407, 7.619], [3.907, 2.211, 14.744], [5.292, 5.45, 6.087], [2.692, 6.386, 6.438], [2.63, 0.834, 9.537], [8.342, 5.941, 9.047], [5.683, 6.427, 11.646], [9.618, 5.415, 9.941], [0.071, 2.704, 6.779], [8.96, 0.892, 5.803], [2.088, 4.138, 10.052], [1.68, 10.452, 12.094], [4.135, 5.484, 14.126], [0.111, 8.238, 11.583], [9.948, 10.167, 6.27], [8.339, 5.241, 7.606], [8.464, 3.611, 5.588], [7.42, 1.604, 9.191], [9.264, 8.862, 12.264], [1.33, 8.885, 12.4], [5.259, 1.653, 12.466], [4.161, 2.634, 6.772], [5.199, 0.071, 7.921], [8.218, 5.172, 5.987], [0.951, 0.298, 6.268], [2.693, 2.35, 6.101], [10.4, 7.28, 5.988], [2.547, 5.174, 7.531], [3.906, 0.121, 8.899], [10.407, 8.546, 10.004], [8.208, 7.57, 8.888], [5.4, 6.366, 7.454], [3.919, 6.022, 5.404], [6.625, 0.3, 8.629], [1.715, 1.569, 8.429], [3.051, 1.856, 10.703], [4.995, 1.237, 6.795], [9.597, 8.398, 8.618], [3.162, 4.442, 8.859], [3.12, 7.67, 7.332], [1.366, 6.71, 5.586], [6.883, 5.35, 11.443], [3.052, 6.526, 22.146], [1.855, 9.781, 26.592], [1.856, 6.283, 26.596], [7.477, 6.339, 17.1], [3.931, 4.427, 22.409], [1.854, 2.78, 26.592], [6.874, 9.917, 20.776], [8.326, 6.581, 22.203], [3.995, 1.057, 22.44], [7.728, 5.814, 19.55], [2.748, 2.653, 22.584], [5.431, 6.206, 22.95], [2.83, 7.823, 14.538], [4.26, 4.533, 24.583], [5.389, 9.913, 22.97], [9.51, 4.539, 24.581], [3.006, 8.032, 26.168], [5.291, 1.013, 20.826], [0.255, 9.783, 22.983], [9.514, 8.031, 24.583], [6.081, 3.351, 16.397], [3.002, 1.031, 26.165], [6.781, 1.034, 24.779], [4.145, 2.843, 16.66], [0.42, 9.781, 25.063], [5.671, 6.283, 25.067], [4.351, 8.108, 22.514], [9.685, 8.043, 22.476], [9.507, 1.038, 24.58], [1.535, 4.533, 24.778], [9.546, 9.785, 26.531], [9.544, 2.785, 26.532], [0.629, 7.995, 20.974], [9.548, 6.283, 26.538], [0.08, 4.707, 20.845], [7.64, 4.161, 21.864], [1.477, 9.873, 20.586], [9.404, 4.706, 22.472], [6.785, 4.534, 24.777], [0.275, 6.268, 22.965], [10.319, 2.818, 22.756], [0.295, 0.945, 21.027], [4.256, 1.032, 24.582], [7.107, 6.282, 26.595], [4.297, 9.784, 26.54], [2.809, 1.169, 20.459], [6.492, 2.823, 20.884], [8.252, 1.033, 26.164], [3.005, 9.581, 21.973], [4.297, 6.28, 26.536], [8.256, 8.032, 26.167], [1.54, 8.032, 24.776], [3.003, 4.53, 26.166], [7.104, 2.785, 26.593], [6.787, 8.031, 24.778], [5.667, 2.784, 25.066], [7.106, 9.781, 26.593], [9.433, 0.874, 22.487], [8.021, 0.475, 19.221], [5.668, 9.782, 25.067], [7.993, 8.448, 19.735], [8.366, 9.533, 22.144], [0.417, 2.783, 25.063], [5.276, 4.536, 20.926], [8.254, 4.533, 26.166], [1.531, 1.032, 24.776], [1.252, 2.84, 20.767], [0.419, 6.284, 25.067], [5.295, 2.735, 22.866], [7.369, 4.269, 17.524], [4.262, 8.038, 24.585], [4.294, 2.782, 26.535], [0.366, 2.967, 16.924], [2.594, 4.396, 20.828], [0.736, 2.729, 18.937], [2.254, 3.319, 16.737], [5.296, 0.081, 14.462], [0.054, 9.837, 18.96], [10.05, 6.762, 18.44], [8.868, 0.489, 12.062], [2.465, 9.405, 16.793], [3.908, 7.872, 17.082], [5.194, 6.67, 19.338], [3.756, 0.644, 17.183], [6.92, 5.486, 14.256], [4.561, 2.331, 18.697], [9.176, 3.907, 17.029], [3.174, 6.765, 11.73], [7.169, 3.18, 19.137], [7.707, 1.353, 21.643], [9.179, 10.406, 17.999], [8.68, 8.856, 17.237], [5.92, 8.1, 21.263], [1.514, 6.147, 20.898], [6.604, 6.109, 21.203], [6.926, 6.718, 14.483], [2.323, 6.558, 19.077], [8.264, 1.362, 13.828], [7.372, 8.188, 12.918], [7.131, 0.268, 14.766], [0.27, 6.67, 11.886], [2.743, 9.669, 18.998], [7.381, 0.658, 16.435], [2.819, 6.399, 13.576], [5.489, 9.934, 19.048], [4.202, 4.952, 17.352], [10.031, 1.065, 16.91], [4.134, 0.596, 19.053], [0.271, 3.037, 14.819], [3.901, 6.471, 18.2], [8.391, 7.187, 18.436], [1.328, 5.386, 14.039], [7.8, 9.128, 14.756], [7.058, 10.108, 12.378]]}, "structure_after_r2SCAN": {"cell_angstrom": [10.5, 10.5, 32.0], "elements": "O Si O Si O O O Si Si Si Si O O O O O O O Si O O O O O O O O Si Si O O O Si Si Si Si O O O O O Si O Si Si O O Si O O O Si Si Si O O Si O O O O O O O O O O Si Si O O Si O O O O Hf O Hf O Hf O O O O O O O Hf O O O O Hf O Hf Hf Hf Hf Hf O O O O O O O O Hf Hf O O O O O O O O Hf Hf O O Hf O Hf O O Hf O Hf O Hf O O Hf O Hf O Hf Hf O Hf O O Sn O O O O O O Sn Sn O O O O O O O O O W O O Sn Sn O O O Sn W O O O W O O O W O W W O O O", "tags": "111000110111011110001100110111010010110011110001111000000001000001000001122112111111121221121221221122221211112111222112122222222112112122121122111111111111111111111111111111111111111111", "positions_angstrom": [[10.102, 4.219, 12.348], [4.249, 1.256, 13.625], [6.237, 2.432, 9.976], [8.991, 2.382, 6.507], [5.299, 9.043, 7.406], [9.316, 6.219, 5.421], [2.002, 3.445, 12.636], [0.735, 3.967, 13.531], [4.609, 7.704, 7.989], [2.757, 3.349, 11.254], [5.618, 2.881, 11.412], [1.935, 10.236, 10.493], [9.418, 9.768, 7.769], [0.359, 0.919, 12.272], [7.063, 5.336, 9.824], [2.96, 0.401, 13.049], [4.165, 5.477, 9.547], [3.86, 3.095, 8.294], [1.38, 1.75, 6.866], [6.755, 5.609, 5.414], [4.296, 3.837, 11.396], [4.614, 7.873, 9.622], [10.026, 8.776, 5.42], [5.055, 3.831, 6.155], [6.739, 3.884, 12.029], [8.606, 1.259, 10.238], [8.08, 2.36, 7.861], [4.357, 6.636, 10.643], [9.713, 5.536, 11.54], [8.228, 6.058, 12.007], [10.437, 7.407, 7.619], [3.876, 2.448, 14.586], [5.292, 5.45, 6.087], [2.692, 6.386, 6.438], [2.626, 0.827, 9.543], [8.342, 5.941, 9.047], [5.636, 6.391, 11.624], [9.634, 5.453, 9.918], [0.071, 2.704, 6.779], [8.96, 0.892, 5.803], [2.062, 4.15, 10.018], [1.691, 10.496, 12.101], [3.991, 5.495, 14.121], [0.048, 8.316, 11.586], [9.948, 10.167, 6.27], [8.339, 5.241, 7.606], [8.464, 3.611, 5.588], [7.426, 1.607, 9.182], [9.188, 8.975, 12.2], [1.257, 8.957, 12.432], [5.209, 1.678, 12.377], [4.161, 2.634, 6.772], [5.199, 0.071, 7.921], [8.218, 5.172, 5.987], [0.951, 0.298, 6.268], [2.693, 2.35, 6.101], [10.4, 7.28, 5.988], [2.547, 5.174, 7.531], [3.906, 0.121, 8.899], [10.412, 8.579, 9.99], [8.208, 7.57, 8.888], [5.4, 6.366, 7.454], [3.919, 6.022, 5.404], [6.625, 0.3, 8.629], [1.715, 1.569, 8.429], [2.976, 1.866, 10.718], [4.995, 1.237, 6.795], [9.597, 8.398, 8.618], [3.162, 4.442, 8.859], [3.12, 7.67, 7.332], [1.366, 6.71, 5.586], [6.87, 5.367, 11.434], [2.989, 6.956, 21.849], [1.768, 10.202, 26.375], [1.769, 6.704, 26.38], [7.631, 6.64, 16.887], [3.874, 4.866, 22.172], [1.767, 3.201, 26.376], [6.822, 10.322, 20.556], [8.28, 6.999, 21.94], [3.944, 1.474, 22.227], [7.66, 6.102, 19.335], [2.684, 3.084, 22.35], [5.359, 6.618, 22.733], [2.751, 7.88, 14.488], [4.173, 4.954, 24.366], [5.332, 10.331, 22.758], [9.423, 4.96, 24.365], [2.919, 8.453, 25.951], [5.239, 1.435, 20.613], [0.189, 10.192, 22.776], [9.427, 8.452, 24.366], [6.095, 3.663, 16.25], [2.916, 1.452, 25.948], [6.694, 1.455, 24.562], [4.128, 3.273, 16.431], [0.333, 10.202, 24.846], [5.584, 6.704, 24.85], [4.274, 8.524, 22.297], [9.659, 8.445, 22.255], [9.42, 1.458, 24.363], [1.448, 4.954, 24.561], [9.46, 10.206, 26.314], [9.458, 3.206, 26.316], [0.647, 8.396, 20.795], [9.461, 6.704, 26.322], [0.045, 5.11, 20.635], [7.579, 4.58, 21.691], [1.438, 10.299, 20.376], [9.354, 5.125, 22.256], [6.698, 4.955, 24.56], [0.191, 6.68, 22.772], [10.264, 3.234, 22.544], [0.257, 1.36, 20.837], [4.17, 1.453, 24.366], [7.02, 6.703, 26.379], [4.21, 10.205, 26.324], [2.78, 1.582, 20.266], [6.455, 3.236, 20.7], [8.165, 1.454, 25.948], [2.959, 10.009, 21.78], [4.21, 6.701, 26.319], [8.169, 8.453, 25.95], [1.453, 8.453, 24.56], [2.916, 4.951, 25.95], [7.017, 3.206, 26.377], [6.7, 8.452, 24.562], [5.58, 3.205, 24.85], [7.019, 10.202, 26.376], [9.372, 1.281, 22.267], [8.041, 0.79, 19.076], [5.581, 10.203, 24.851], [7.865, 8.757, 19.487], [8.355, 9.932, 21.849], [0.33, 3.204, 24.847], [5.225, 4.96, 20.697], [8.168, 4.954, 25.949], [1.444, 1.453, 24.559], [1.205, 3.253, 20.606], [0.332, 6.705, 24.85], [5.221, 3.164, 22.656], [7.402, 4.581, 17.364], [4.175, 8.459, 24.369], [4.207, 3.203, 26.318], [0.396, 3.249, 16.77], [2.55, 4.82, 20.579], [0.769, 3.076, 18.756], [2.242, 3.805, 16.536], [5.302, 0.313, 14.512], [0.024, 10.156, 18.836], [10.094, 7.044, 18.504], [8.907, 0.599, 12.068], [2.468, 9.828, 16.573], [4.006, 8.39, 16.856], [5.244, 7.102, 19.085], [3.697, 1.09, 16.98], [6.76, 5.602, 14.198], [4.492, 2.788, 18.493], [9.192, 4.176, 16.868], [3.127, 6.805, 11.689], [7.187, 3.471, 18.965], [7.632, 1.752, 21.469], [9.164, 10.699, 17.823], [8.82, 9.091, 17.07], [5.852, 8.512, 21.062], [1.469, 6.558, 20.537], [6.547, 6.532, 20.968], [6.815, 6.857, 14.391], [2.384, 7.005, 18.785], [8.362, 1.506, 13.83], [7.236, 8.357, 12.911], [7.159, 0.447, 14.726], [0.21, 6.749, 11.893], [2.698, 10.114, 18.772], [7.501, 0.849, 16.395], [2.723, 6.457, 13.533], [5.437, 10.388, 18.816], [4.245, 5.425, 17.06], [10.106, 1.331, 16.79], [4.084, 1.05, 18.841], [0.27, 3.069, 14.72], [3.971, 6.942, 17.917], [8.437, 7.486, 18.282], [1.205, 5.485, 14.004], [7.743, 9.287, 14.75], [7.069, 10.353, 12.457]]}, "run_times": ["melt and quench of 2 cells with the learned potential PET-MAD, 64 runs (186 atoms): 2,515 to 9,291 s each on 4 vCPUs (AMD EPYC, Intel Xeon).", "r²SCAN relaxation, 127 runs (186 atoms): 167 to 864 s each on 16 vCPUs (AMD EPYC, Intel Xeon).", "HSE06 single point, 4 runs (186 atoms): 613 to 890 s each on 16 vCPUs (AMD EPYC)."]}